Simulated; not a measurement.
{"formula": "CaPdP2O7", "space_group": "Imma", "property": "refractive index and optical absorption", "method": {"name": "r²SCAN by independent particles, moved to HSE06's gap, without excitons, local fields, phonons or spin–orbit coupling", "program": "dft", "known_error": "In our tests on 54 crystals with direct gaps over 1.2 eV, it missed the refractive index measured below the gap by 3% on average, while Abbe numbers were about a quarter too high, and absorption near the edge was often only half the measured."}, "notes": ["The onsets share the error of HSE06's gap. We have no test on such crystals, and in our tests on nine compounds of Pd, Pt or Ir without moments, none an oxide, fluoride or chloride, HSE06 missed the measured gap by 0.3 eV on average, either way.", "Coordinates of k are in the reciprocal axes of the conventional cell."], "caution": "Some of these results are doubtful; see the notes after them.", "structure": {"cell": {"a": 5.874, "b": 12.962, "c": 7.26}, "sites": [["Ca", "4a", 0, 0, 0], ["Pd", "4c", 0.25, 0.25, 0.25], ["P", "8h", 0, 0.1398, 0.5616], ["O", "4e", 0, 0.25, 0.6633], ["O", "8h", 0, 0.0574, 0.7031], ["O", "16j", 0.2191, 0.1374, 0.4434]], "relaxed_in": "r²SCAN", "starting_structure": "a calculated one from the Materials Cloud three-dimensional crystals database, as copied in the data set Massive Atomic Diversity"}, "values": {"refractive_index_at_long_wavelengths": 1.8, "electronic_permittivity": 3.23, "refractive_index_at_589_nm": 1.83, "refractive_index_at_589_nm_by_polarisation": {"along a": 1.78, "along b": 1.84, "along c": 1.88}, "birefringence_at_long_wavelengths": 0.095, "birefringence_at_589_nm": 0.109, "abbe_number": null, "onset_of_direct_absorption_at_1_per_μm_eV": 4.65, "onset_above_band_gap_eV": 2.27, "onset_of_direct_absorption_at_10_per_μm_eV": 5.12, "direct_absorption_at_589_nm_per_μm": 0, "efficiency_of_an_ideal_solar_cell_0.5_μm_thick_by_direct_absorption_percent": 0.6}, "ground_state": {"method": "r²SCAN", "program": "dft", "energy_above_hull_meV_per_atom": 0, "magnetic_order": "none"}, "notes_on_the_results": {"notes": ["Every transition is moved up by 1.61 eV, which makes the least direct gap 2.39 eV, as in HSE06. That is also its band gap, to within 0.02 eV.", "The transition across r²SCAN's least direct gap, at the zone-boundary point k = (0, 0.5, 0.5), is forbidden or nearly so: its Kane energy 2|p|²/m is under 0.01 eV. No transition at that point up to 3.0 eV higher has a mean Kane energy of 1 eV.", "Direct absorption that is under 1 per μm, but can still matter in a thick piece, begins at the least direct gap of 2.39 eV.", "Some polarisation reaches 1 per μm at 4.20 eV, but from 4.26 to 4.56 eV none does, and only at 4.85 eV do they all. By axis, it is first reached at 4.85 eV along a, 4.57 eV along b and 4.20 eV along c.", "Up to 9 eV, the mean ε₂, smoothed, has peaks of 4.0 at 5.6 eV, 3.0 at 6.2 eV, 1.8 at 7.4 eV and 1.2 at 8.7 eV.", "The mean index rises by 0.0263 from 656 to 486 nm, for an Abbe number of 31.7, which doesn't count, since the crystal absorbs at or near those wavelengths.", "Sunlight (AM1.5G) offers 7.8 mA/cm² above the band gap of 2.37 eV, of which a film 500 nm thick on a mirror, with no reflection at its front, absorbs 0.3. With only the radiative loss of a perfect absorber with that gap, a film's efficiency would be 0.6%. That is as uncertain as the absorption near the edge.", "The shift exceeds the gap that it corrects, so the strength of the absorption near the edge is uncertain.", "A weaker band lies below the main absorption, and the onset at 1 per μm may be either's.", "The remaining notes are on the crystal's structure and ground state.", "In our tests on compounds of Rh, Ir, Pd, Pt or Au with oxygen or a halogen, so narrow a gap in r²SCAN was typically 45 to 65% narrower than HSE06's, which may itself be too wide."]}, "run_times": {"this_property": ["HSE06 single point with band energies (22 atoms, 75 k-points, bands at 2 k-points): 2.1 min on 16 vCPUs (AMD EPYC).", "r²SCAN single point with independent-particle optics, 2 runs (22 atoms, 135 k-points): 42 s (1 k-point for the optics, 48 empty bands) and 7.1 min (82 empty bands) on 4 vCPUs (AMD EPYC).", "Together these used 65 vCPU-minutes."]}}